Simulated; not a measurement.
{"formula": "Hf2GaN", "space_group": "R-3m", "property": "surface energy and work function", "of": {"face": "(0 0 0 1)", "terminations": ["Hf, with N at 1.27 Å beneath it as cut", "Ga, with Hf at 2.20 Å beneath it as cut"]}, "method": {"name": "r²SCAN on a slab", "program": "dft", "known_error": "In our r²SCAN tests, work functions were 0.2 eV too low on average and up to 0.7 (37 faces of 16 crystals), and five elements' mean surface energies within 21% of measurement; compounds' are untested."}, "notes": ["The surface stress is rough: in our test on one face of a metal, it went from 0.8 to 1.9 N/m with the mesh and the thickness.", "The cut breaks 33.8 Hf–Ga (2.87 Å) bonds per nm², for the two new faces together.", "The slab's two sides differ, so its energy and stress are their means, and any pair of numbers is in the order of the terminations.", "The slab is bare and stoichiometric. A learned potential (PET-OMat) chose its cut and starting positions, from which r²SCAN relaxed it, with its middle held. A reconstruction may have been missed, and no other thickness was tried.", "The values leave out spin–orbit coupling."], "caution": "The crystal's structure or ground state is in some doubt; see the notes after the results.", "structure": {"cell": {"a": 3.202, "c": 20.767}, "sites": [["Hf", "6c", 0, 0, 0.2276], ["Ga", "3a", 0, 0, 0], ["N", "3b", 0, 0, 0.5]], "relaxed_in": "r²SCAN", "starting_structure": "a calculated one from the Alexandria database", "slab": {"atoms": 8, "thickness_A": 13.8, "surface_cell": {"a": 3.2, "b": 3.2, "gamma": 120.0}}}, "values": {"mean_surface_energy_J_per_m2": 2.14, "work_function_eV": [4.62, 4.29], "mean_tensile_surface_stress_averaged_over_directions_N_per_m": 1.8, "outer_atoms_move_out_from_slab_middle_A": [{"Hf": -0.02}, {"Ga": 0.03}]}, "ground_state": {"method": "r²SCAN", "program": "dft", "energy_above_hull_meV_per_atom": 98, "magnetic_order": "none"}, "notes_on_the_results": {"notes": ["The remaining notes are on the crystal's structure and ground state.", "Another structure of this formula, one built by analogy with a form of Ti₂GaN, in space group P6_3/mmc, lies 53 meV per atom below the crystal."]}, "run_times": {"this_property": ["The learned potential PET-OMat, first guess at the structure, which DFT may not use (4 atoms): 9 s on 4 vCPUs (AMD EPYC).", "The learned potential PET-OMat, screening and relaxations of candidate slabs, 3 runs (at most 112 atoms): from 33 s (1 face) to 2.4 min (13 faces) on 16 vCPUs (AMD EPYC), summing to 3.8 min.", "r²SCAN relaxation in a fixed cell, 4 runs (cell with vacuum): from 96 s (24 atoms, 60 k-points, 7 steps) to 10 min (48 atoms, 36 k-points, 7 steps) on 16 vCPUs (Intel Xeon), summing to 20 min.", "r²SCAN relaxation in a fixed cell (8 atoms, 144 k-points, cell with vacuum, 4 steps): 18 s on 4 vCPUs (Intel Xeon).", "r²SCAN single point, 5 runs: from 52 s (8 atoms, 1,728 k-points) to 5.8 min (48 atoms, 72 k-points, cell with vacuum) on 16 vCPUs (Intel Xeon), summing to 12 min.", "r²SCAN single point, 5 runs: from 16 s (8 atoms, 289 k-points, cell with vacuum) to 1.8 min (8 atoms, 1,632 k-points) on 4 vCPUs (Intel Xeon), summing to 4.8 min.", "Together these used 9.7 vCPU-hours.", "These runs were for 5 cuts of its faces together."]}}